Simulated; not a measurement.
{"formula": "Zn2MoO4(SeO3)", "space_group": "P2_1", "property": "large polarons", "method": {"name": "r²SCAN, by Fröhlich's model and Feynman's solution of it, from the band masses, the Born charges and the vibrations at Γ", "program": "dft", "known_error": "In our tests on six simple semiconductors and halides, the electrons' coupling lay within 20% of the value that follows from measurements in five (listed by Devreese, arXiv:cond-mat/0004497) and was half of it in CuCl (whose measured phonon we took from memory), and holes, edges of d or f bands and compounds of Pb, Bi or Po weren't tested."}, "notes": ["Spin–orbit coupling is left out. Where an edge is made of the levels of Se, other than s levels, it can change that carrier's mass severalfold, and the other values change with the mass.", "Masses are in electron masses, at the polar phonons' energy from each band edge, and α is the Fröhlich coupling. The model leaves out short-range forces, which can trap a carrier whatever its α.", "Here k is in the reciprocal vectors of the cell that is given.", "The remaining notes are on the crystal's structure and ground state.", "In a wide-gap oxide of Ti, V, Nb, Ta, Mo or W, the gap in r²SCAN is typically 0 to 15% below the measured edge of absorption, by our tests."], "structure": {"cell": {"a": 5.146, "b": 8.321, "c": 7.228, "beta": 98.66}, "sites": [["Zn", "2a", 0.0345, 0, 0.2726], ["Zn", "2a", 0.4394, 0.1767, 0.9853], ["Mo", "2a", 0.4272, 0.665, 0.4836], ["Se", "2a", 0.0391, 0.8783, 0.8854], ["O", "2a", 0.1664, 0.3426, 0.9512], ["O", "2a", 0.2043, 0.6993, 0.8799], ["O", "2a", 0.2206, 0.514, 0.5517], ["O", "2a", 0.2522, 0.846, 0.4498], ["O", "2a", 0.2594, 0.9773, 0.0489], ["O", "2a", 0.2946, 0.1869, 0.338], ["O", "2a", 0.478, 0.109, 0.7327]], "relaxed_in": "r²SCAN", "starting_structure": "a measured one from the Crystallography Open Database"}, "values": {"electron_frohlich_coupling": 4.87, "electron_polaron_binding_meV": 254, "electron_polaron_mass_m_e": 14, "hole_frohlich_coupling": 6.74, "hole_polaron_binding_meV": null, "hole_polaron_mass_m_e": null, "mean_longitudinal_polar_phonon_meV": 49}, "ground_state": {"method": "r²SCAN", "program": "dft", "energy_above_hull_meV_per_atom": 0, "magnetic_order": "none"}, "notes_on_the_results": {"notes": ["ε∞ is 3.57 and ε₀ is 8.68, and 1/ε∞ − 1/ε₀, as a mean over directions, is 0.165. The longitudinal polar modes that screen most lie between 18 and 114 meV. One mean stands for them only roughly.", "Electrons, at Γ: the conductivity mass is 3.8, and α uses ⟨√m⟩² = 2.7. Summed over the polar modes, α is 4.87, and with a mean phonon of 49 meV the length √(ħ/2mω) is 5.4 Å. The polaron is bound by 254 meV, and its mass is 14. So heavy a carrier, with so short a length, may really be a small polaron, which this model doesn't describe. Another valley at a point near k = (0, 0.4, 0.5), 0.05 eV further from the gap, is left out.", "Holes, at a point near k = (0.01, 0.17, −0.05): the conductivity mass is 4.7, and α uses ⟨√m⟩² = 5.1. Summed over the polar modes, α is 6.74, and with a mean phonon of 49 meV the length √(ħ/2mω) is 3.9 Å. The polaron is bound by 375 meV, and its mass is 73. With the band's anisotropy, the coupling adds to the polaron's mass, to first order, as α = 7.99 would in a round band. By direction and band, the masses run from about 2.7 to 14 or more, so one mass stands for them only roughly. The polaron's binding and mass count as no value, since so strongly coupled a carrier may well trap itself and hop, which a large polaron's model doesn't describe.", "Each band within 0.12 eV of an edge is calculated out to 0.4 Å⁻¹ from it, and interpolated smoothly between the calculated directions. The conductivity mass is from the carriers' mean squared speed in those bands, by Boltzmann's weights. Their kT is set to two fifths of the phonons' energy, so that a parabolic band's current would be carried at that energy.", "For the coupling and the range of masses, a band is taken as a parabola in each direction, which understates α and the polaron's mass where it flattens further out. Where it doesn't reach the phonons' energy, the parabola is fitted where it comes nearest to that, and is rough. In the coupling, a split-off band counts by its Boltzmann factor at 300 K, or is left out if it's over 0.04 eV away and flat in some direction. A polaron's mass is the conductivity mass times the factor that Feynman's whole solution gives for the ellipsoid that best fits its band."]}, "run_times": {"this_property": ["r²SCAN DFPT Γ-point phonons, permittivity and Born charges with their ground state (22 atoms, 36 k-points, further k-points of its own for the field's response): 1.8 min on 16 vCPUs (AMD EPYC).", "r²SCAN single point with band energies, 2 runs (22 atoms, 36 k-points): 30 s (bands at 105 k-points) and 43 s (bands at 393 k-points) on 16 vCPUs (AMD EPYC).", "r²SCAN single point with band energies, 3 runs (22 atoms, 36 k-points): from 24 s (bands at 1 k-point) to 28 s (bands at 8 k-points) on 4 vCPUs (AMD EPYC), summing to 79 s.", "Together these used 53 vCPU-minutes."]}}